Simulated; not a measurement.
{"formula": "ZrPdSi", "space_group": "Pnma", "property": "electric field gradients and quadrupole couplings", "method": {"name": "r²SCAN", "program": "dft", "known_error": "In our tests on 74 crystals, 83 quadrupole couplings of various elements lay typically 10% from the measured ones, and within 25% four times in five, though small ones can be far off."}, "notes": ["The gradients are for atoms at rest. Vzz is the tensor's principal value of largest size. A coupling is the size of eQVzz/h, for the isotope's tabulated quadrupole moment Q (Stone, IAEA, INDC(NDS)-0833, 2021)."], "caution": "Some of these results are doubtful; see the notes after them.", "values": {"sites": {"Zr": {"Vzz_1e21_V_per_m2": -3.5, "asymmetry": 0.15, "Vzz_axis": "towards a neighbouring Pd", "isotope": "91Zr", "quadrupole_coupling_size_MHz": 14.9, "highest_NQR_line_MHz": 4.45}, "Pd": {"Vzz_1e21_V_per_m2": null}, "Si": {"Vzz_1e21_V_per_m2": 2.02, "asymmetry": 0.16}}}, "structure": {"cell": {"a": 6.637, "b": 3.898, "c": 7.614}, "sites": [["Zr", "4c", 0.026, 0.25, 0.1807], ["Pd", "4c", 0.1427, 0.25, 0.5616], ["Si", "4c", 0.2613, 0.25, 0.8774]], "relaxed_in": "r²SCAN", "starting_structure": "a calculated one from the Materials Project"}, "ground_state": {"method": "r²SCAN", "program": "dft", "energy_above_hull_meV_per_atom": 0, "magnetic_order": "none"}, "notes_on_the_results": {"notes": ["In 10²¹ V/m², Vzz comes out as −2.26 (asymmetry 0.31) at Pd. That isn't given as a value, since it's what is left of large parts that cancel, on which our codes have disagreed.", "At Si, a coarser mesh of k-points may change the gradient by up to a quarter, or by 0.04 × 10²¹ V/m² where it is small."]}, "run_times": {"this_property": ["r²SCAN single point with electric field gradients (12 atoms, 924 k-points): 15 s on 16 vCPUs (Intel Xeon).", "r²SCAN single point with electric field gradients (12 atoms, 450 k-points): 11 s on 4 vCPUs (AMD EPYC).", "Together these used 4.7 vCPU-minutes."]}}